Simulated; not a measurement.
{"property": "adsorption energy", "adsorbate": "HF", "adsorbate_name": "hydrogen fluoride", "adsorbate_formula": "HF", "surface": "bare TaC(100)", "series": ["Adsorption of the hydrides of C, N, O and F on bare TaC(100), changing the element", "Adsorption of the hydrogen halides on bare TaC(100), changing the halogen", "Adsorption of HF on the bare (100) faces of cubic nitrides and carbides, changing the compound"], "definition": "The energy of the slab with one adsorbate, less those of the relaxed clean slab and the free adsorbate, so that a negative one means binding. It has no zero-point, thermal or spin–orbit term.", "method": "Plane-wave PAW DFT, with a dipole correction and Gaussian smearing of 0.2 eV, extrapolated to none. r²SCAN+rVV10 relaxed the slabs at a cutoff of 570 eV with a shifted 3×3 mesh, and their energies are single points with a shifted 4×4 mesh. rev-vdW-DF2, vdW-DF2 and RPBE each relaxed the lowest structure and its references again, with no search of its own (so a looser form may be lower in it) and with the slab scaled to its own lattice, at 510 eV (570 for vdW-DF2). The free adsorbate is in a box, at Γ with 0.01 eV of smearing. The DFT code's cutoffs are the middle of a smooth edge, and its single points have its search for lower electronic states. The slab's runs have no spin.", "slab": "The slab was cut from the bulk crystal, with 4 atomic layers. The lowest 2 are held at the bulk's places. Its cell has 52 Ta and 52 C, and one adsorbate on one side, which is 0.78 per nm².", "search": "The learned potential PET-MAD with D3 and another learned potential proposed poses from 208 starts and 24 further moves. DFT took a few steps in 12 trials, and went on to relax 6. The search was for the whole molecule, and didn't look for its reactions, whose products may lie much lower. Starts were put in contact, so a barrier may lie between the gas and a structure here.", "known_errors": "Against 5 measured energies of small molecules on RuO₂, IrO₂ and TiN, r²SCAN+rVV10 failed our check. It missed them by 0.47 eV on average (41% of their mean), mostly binding too strongly. The other methods' errors in the energies were 31% in rev-vdW-DF2, 17% in vdW-DF2 and 36% in RPBE. None of those adsorbates had F. Against the RPA on its own structures, on Cu, Ru, Mo and TiN, r²SCAN+rVV10 bound molecules more strongly by 0.42 eV on average (44%, in 38 cases), and atoms and radicals by 0.45 eV (12%, in 17). rev-vdW-DF2 did so by 21% and 13%. In 70 random cases, two searches that were at least as thorough as this one differed by over 0.05 eV in five (by up to 1.2 eV, or about 50%), and in a sixth only one of them found a minimum with the molecule whole. So a lower structure is missed in a few per cent or more. In 25 cases, 1.3 to 2 times the area moved the energy by 0.02 eV on average (1%), and 0.19 at most. On ten metallic faces two more held layers moved CO's and O's energies by 0.06 eV on average (2%), and by 0.13 at most.", "adsorption_energy_eV": {"r²SCAN+rVV10": -0.54, "rev-vdW-DF2": -0.43, "vdW-DF2": -0.33, "RPBE": -0.21}, "agreement": "The 4 functionals agree on the sign. They span 0.33 eV, or 61% of r²SCAN+rVV10's value.", "lower_product_from_another_start": {"about": "So in r²SCAN+rVV10 the whole adsorbate is at best metastable. The barrier to this wasn't calculated and may be high, and other products may lie lower.", "binding": "It is split into F (bonded to the surface's Ta) and H (bonded to the surface's Ta). Within the adsorbate 1 F–H bond opened.", "energy_from_the_same_zero_eV": {"r²SCAN+rVV10": -1.87, "rev-vdW-DF2": -1.58, "vdW-DF2": -2.0, "RPBE": -1.29}}, "in_r²SCAN+rVV10": {"geometry": {"about": "A bond here is a distance within 0.4 Å of the sum of two covalent radii, or 0.3 Å with H.", "binding": "Its F is bonded to 1 Ta of the surface.", "bonds_to_the_surface": {"adsorbate F to surface Ta (which had 5 C among its neighbours)": {"ang": [2.42], "bond_index_ICOBI": [0.16]}}, "height_of_its_lowest_F_over_the_outermost_C_and_Ta_ang": 2.28, "its_most_changed_bonds_free_and_adsorbed_ang": {"F–H": [[0.921, 0.974]]}, "largest_move_in_the_slab_but_for_H_ang": {"Ta": 0.04}, "shortest_distance_to_its_periodic_images_ang": 10.52}, "parts_of_the_energy_eV": {"straining_the_slab": 0.04, "straining_the_adsorbate": 0.08, "joining_the_two_in_those_shapes": -0.66}, "rVV10's_term_within_the_whole_eV": -0.1, "bader_charges_e": {"net_on_the_adsorbate's_atoms": -0.09, "at_its_closest_bonds_before_and_after": {"adsorbate F": [-0.72, -0.77], "surface Ta (which had 5 C among its neighbours)": [1.98, 2.06]}}, "dipole_of_the_free_adsorbate_debye": 1.79, "work_function_clean_and_covered_eV": [3.62, 3.73], "d_band_centre_of_the_clean_site_from_the_fermi_level_eV": {"Ta": 0.38}, "vibrations": {"about": "Harmonic and unscaled. The slab is fixed. Modes against the surface are rough, and those under 100 cm⁻¹ aren't listed.", "free_per_cm": [4092], "adsorbed_per_cm": [2999, 767, 588, 181, 120, 115], "change_of_zero_point_energy_on_adsorption_eV": 0.04}, "structure": {"about": "In Å, from the slab's nearest atom, with z along the outward normal.", "cell_ang": [[11.354, 0.0, 0.0], [0.0, 11.354, 0.0], [0.0, 0.0, 24.0]], "adsorbate": ["F 1.63 0.33 2.16", "H 0.78 0.16 1.71"], "nearest_atoms_of_the_slab": ["C 0.00 0.00 0.00", "Ta 2.23 0.45 -0.18", "Ta 0.44 -2.20 -0.22", "Ta -0.43 2.20 -0.22", "C 1.76 2.63 -0.05", "C 2.63 -1.75 -0.05", "C 4.38 0.88 -0.02", "Ta -2.19 -0.44 -0.21", "Ta 0.03 0.01 -2.34", "C -1.74 -2.62 -0.04"]}}, "as_the_other_functionals_relaxed_it": {"rev-vdW-DF2": {"lattice_longer_by_percent": 0.2, "bond_from_its_F_to_Ta_ang": 2.48}, "vdW-DF2": {"lattice_longer_by_percent": 2.3, "bond_from_its_F_to_Ta_ang": 2.62}, "RPBE": {"lattice_longer_by_percent": 0.9, "binding": "No atom of it is within bonding distance of the surface, and it has no ordinary hydrogen bond.", "distance_from_its_H_to_C_ang": 1.99}}, "orbital_levels_from_the_vacuum_eV": {"about": "An empty level within 1.2 eV of the vacuum is left out.", "r²SCAN+rVV10": {"free_adsorbate": {"highest_filled": -10.07}}}, "runs_below": "They are those on the slab with its adsorbate, and any that ran out of memory. The references' had like inputs, and are left out with their warnings. The first steps were stopped after six on purpose, which the DFT code can call a failure.", "run_times": ["run in the DFT code that needed more memory, 14 runs: 147 to 905 s each on 8 vCPUs (AMD EPYC).", "relaxations with a learned potential, and not DFT (106 atoms): 27 s on one shared H100.", "search for poses with the learned potential PET-MAD-S 1.6.0 and D3 (106 atoms): 802 s on 16 vCPUs (AMD EPYC).", "r²SCAN+rVV10 first steps from several poses in the DFT code, 4 runs (106 atoms): 1,036 to 2,084 s each on 16 vCPUs (AMD EPYC, Intel Xeon).", "r²SCAN+rVV10 relaxation, 4 runs (106 atoms): 323 to 675 s each on 16 vCPUs (AMD EPYC).", "r²SCAN+rVV10 forces at displaced structures, for vibrations, in the DFT code (106 atoms): 2,203 s on 16 vCPUs (Intel Xeon).", "run in the DFT code that needed more memory, 2 runs: 706 to 850 s each on 16 vCPUs (AMD EPYC).", "r²SCAN+rVV10 single point (106 atoms): 890 s on 32 vCPUs (AMD EPYC).", "r²SCAN+rVV10 single point (106 atoms): 609 s on 16 vCPUs (AMD EPYC).", "rev-vdW-DF2 relaxation, 2 runs (106 atoms): 295 to 296 s each on 8 vCPUs (AMD EPYC).", "rev-vdW-DF2 single point, 2 runs (106 atoms): 195 to 215 s each on 16 vCPUs (AMD EPYC).", "vdW-DF2 relaxation, 2 runs (106 atoms): 347 to 357 s each on 16 vCPUs (AMD EPYC).", "vdW-DF2 single point, 2 runs (106 atoms): 173 to 195 s each on 16 vCPUs (AMD EPYC).", "RPBE relaxation, 2 runs (106 atoms): 449 to 901 s each on 8 vCPUs (AMD EPYC).", "RPBE single point, 2 runs (106 atoms): 184 to 197 s each on 16 vCPUs (AMD EPYC, Intel Xeon)."]}